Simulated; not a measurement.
{"formula": "ScRuH3", "space_group": "Cmc2_1", "property": "Bader charges", "method": {"name": "r²SCAN, with Bader's analysis of the density", "program": "our DFT code", "known_error": "In our tests on over 100 crystals, our DFT code's and VASP's mean charges of an element differed by 0.01 e in the median, and by about 0.3 e at most, in perchlorates, where our DFT code's match a calculation with all the electrons."}, "notes": ["Sites are numbered by element in the order of the structure's list, and are given only where an element's atoms differ by 0.05 e or more.", "A Bader charge is not an oxidation state: in a salt it's usually smaller, and in an alloy it also counts how the atoms share the space.", "Our own script averages the atoms' charges, and gives any maximum of the density on a bond between two like atoms of a non-metal or metalloid to those atoms."], "values": {"mean_charges_e": {"Sc": 1.75, "Ru": -0.34, "H": -0.47}, "charges_of_unlike_sites_e": {"H1": -0.42, "H2": -0.49, "H3": -0.5}, "mean_basin_volumes_Å3": {"Sc": 9.8, "Ru": 18.1, "H": 5.1}}, "structure": {"cell": {"a": 3.295, "b": 11.264, "c": 4.675}, "sites": [["Sc", "4a", 0, 0.1343, 0], ["Ru", "4a", 0, 0.4172, 0.0034], ["H", "4a", 0, 0.0496, 0.5834], ["H", "4a", 0, 0.3091, 0.2485], ["H", "4a", 0, 0.3094, 0.7542]], "relaxed_in": "r²SCAN", "starting_structure": "a calculated one from the Alexandria database"}, "ground_state": {"method": "r²SCAN", "program": "our DFT code", "energy_above_hull_meV_per_atom": 0, "magnetic_order": "none"}, "notes_on_the_results": {"notes": ["The remaining notes are on the crystal's structure and ground state.", "At its size, the gap in r²SCAN is typically 20 to 40% too narrow, by our tests, and can be under half the real one."]}, "run_times": {"this_property": ["Our DFT code, r²SCAN single point with Bader charges (10 atoms, 480 k-points): 21 s on 4 vCPUs (Intel Xeon)."]}}